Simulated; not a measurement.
{"formula": "HoCu3Mn4O12", "space_group": "Im-3", "property": "orbital make-up of the electronic states", "method": {"name": "r²SCAN+U (U = 3 eV on Cu and 1.7 eV on Mn), with Löwdin's projections of the states", "program": "our DFT code", "known_error": "In our tests on eleven compounds of Cr to Ni, VASP's U, which acts on other orbitals than our DFT code's, gave the d states 1 to 9 points more of the valence edge, in one made the lowest empty state another band's, and moved the d states' centre up by up to 0.4 eV and the anion's p down by up to 0.6 in the five where those were compared, while another choice of orbitals often changes a share by 10 to 60% of itself."}, "notes": ["Our DFT code projects the states on free atoms' orbitals, made orthogonal by Löwdin's method, and our own script averages over energy, so counts and shares are approximate.", "A shell's centre is the mean energy of the middle 80% of its filled states, over all its element's atoms, and its marks are the means around their 10% and 90% points. Its count includes its share of the bonds, so a formally empty shell has one too.", "What a shell has below the lowest energy that is counted, as in the 2s bands of N, O and F, is left out, so its count can be short.", "Energies are from the Fermi level, and states are counted down to −12 eV. A shell may have gaps between its marks, so its centre is a mean and needn't be a level. Weight in a distant band can pull a mark far out, and the centre too.", "The U lowers the filled states of the shell that it acts on and raises the empty ones, so these figures depend on its size.", "Densities of states are of both spins, and are converged to about 5%, except beside narrow peaks and in dips. Those at the Fermi level are averaged over about 0.1 eV, so beside a steep edge they take in its tail.", "The rest of the states lies in shells that aren't named, such as most elements' outer s, or in no orbital, as between the atoms. Most metals' empty p shells aren't projected on, so their neighbours' counts and shares take in part of that weight.", "The d shell of Ho is wide enough to take in part of the neighbours' states, so its weight in the filled states and at the Fermi level can be too high.", "The remaining notes are on the crystal's structure and ground state.", "Ho is calculated as trivalent, with its 4f electrons held in the core, so their moment and levels are left out. Its PAW file is pslibrary's, regenerated with an added f projector that was set by agreement with VASP.", "r²SCAN+U can choose the wrong magnetic order, or give one to a crystal that really has none."], "caution": "The crystal's structure or ground state is in some doubt; see the notes after the results.", "structure": {"cell": {"a": 7.251}, "sites": [["Ho", "2a", 0, 0, 0], ["Cu", "6b", 0, 0.5, 0.5], ["Mn", "8c", 0.25, 0.25, 0.25], ["O", "24g", 0, 0.1777, 0.2967]], "relaxed_in": "r²SCAN+U (U = 3 eV on Cu and 1.7 eV on Mn)", "starting_structure": "a calculated one from the Materials Project"}, "values": {"filled_shells": {"Ho 5d": {"electrons_per_atom": 1.1, "centre_eV": -4.42, "lower_mark_eV": -7.2, "upper_mark_eV": -2.1}, "Cu 3d": {"electrons_per_atom": 9.2, "centre_eV": -4.31, "lower_mark_eV": -6.6, "upper_mark_eV": -2.6}, "Mn 3d": {"electrons_per_atom": 4.8, "centre_eV": -5.05, "lower_mark_eV": -7.2, "upper_mark_eV": -2.2}, "O 2p": {"electrons_per_atom": 5.0, "centre_eV": -4.29, "lower_mark_eV": -7.0, "upper_mark_eV": -1.9}}, "states_at_the_fermi_level_per_eV_per_atom": 0.14, "mean_states_per_eV_per_atom_in_ranges_from_the_fermi_level": {"−1.5 to 0 eV": 0.11, "−0.3 to 0 eV": 0.13, "0 to 0.3 eV": 0.19, "0 to 1.5 eV": 0.16}, "shares_at_the_fermi_level_percent": {"Mn 3d": 54, "O 2p": 31, "Cu 3d": 5, "the rest": 10}, "states_at_the_fermi_level_per_eV_per_atom_of_its_element": {"Ho 5d": 0.005, "Cu 3d": 0.051, "Mn 3d": 0.39, "O 2p": 0.074}}, "ground_state": {"method": "r²SCAN+U", "program": "our DFT code", "energy_above_hull_meV_per_atom": 6, "magnetic_order_without_4f_moments": "ferrimagnetic"}, "notes_on_the_results": {"notes": ["Within 1.5 eV of the Fermi level the density of states, per eV and atom and averaged over about 0.1 eV, is highest (0.45) at the lower end of that range. Unaveraged, it is under 0.002, as in a gap or a very light band, from about −0.98 to −0.63 eV.", "The remaining notes are on the crystal's structure and ground state.", "The electrons with a U may settle in several states, and this is the lowest that a search found in this cell.", "The ground state's Fermi level lies about 0.6 eV above a gap of about 0.4 eV, with 1 electron between them for every 20 atoms.", "The crystal comes out as a metal with its U, which suits insulators: a U favours moments, and an order of charges or orbitals that would open a gap can be missed."]}, "run_times": {"this_property": ["Our DFT code, r²SCAN+U single point with density of states (20 atoms, 7×7×7 k-mesh, 13×13×13 k-mesh for the density of states, spin-polarised): 51 s on 16 vCPUs (AMD EPYC)."]}}